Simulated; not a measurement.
{"formula": "Ga2SnSe4", "space_group": "Cccm", "property": "large polarons", "method": {"name": "r²SCAN+rVV10, by Fröhlich's model and Feynman's solution of it, from the band masses, the Born charges and the vibrations at Γ, with the response to a field in r²SCAN", "program": "dft", "known_error": "In our tests on six simple semiconductors and halides, the electrons' coupling lay within 20% of the value that follows from measurements in five (listed by Devreese, arXiv:cond-mat/0004497) and was half of it in CuCl (whose measured phonon we took from memory), and holes, edges of d or f bands and compounds of Pb, Bi or Po weren't tested."}, "notes": ["The values leave out spin–orbit coupling.", "The remaining notes are on the crystal's structure and ground state.", "The gap in r²SCAN+rVV10 is typically 20 to 30% too narrow, by our tests."], "structure": {"cell": {"a": 6.26, "b": 10.628, "c": 10.673}, "sites": [["Ga", "8l", 0.0017, 0.2622, 0], ["Sn", "4a", 0, 0, 0.25], ["Se", "8k", 0.25, 0.25, 0.1736], ["Se", "8l", 0.2325, 0.9227, 0]], "relaxed_in": "r²SCAN+rVV10", "starting_structure": "a calculated one from the Alexandria database"}, "values": {"electron_frohlich_coupling": null, "electron_polaron_binding_meV": null, "electron_polaron_mass_m_e": null, "hole_frohlich_coupling": null, "hole_polaron_binding_meV": null, "hole_polaron_mass_m_e": null, "mean_longitudinal_polar_phonon_meV": null}, "ground_state": {"method": "r²SCAN+rVV10", "program": "dft", "energy_above_hull_meV_per_atom": 38, "magnetic_order": "none"}, "notes_on_the_results": {"notes": ["A vibration at Γ is imaginary, at 48i cm⁻¹, so the crystal would distort. That vibration's kinetic energy is 93% Sn. The model can't be solved with that vibration. ε∞, which doesn't depend on the vibrations, is 9.68."]}, "run_times": {"this_property": ["r²SCAN+rVV10 finite-difference Γ-point phonons with their ground state (14 atoms, 48 k-points): 2.0 min on 16 vCPUs (Intel Xeon).", "r²SCAN DFPT permittivity and Born charges with their ground state (14 atoms, 48 k-points, 144-point k-mesh for the density and further k-points of its own for the field's response): 2.0 min on 16 vCPUs (AMD EPYC).", "r²SCAN+rVV10 single point with band energies, 2 runs (14 atoms, 32 k-points): 21 s (bands at 98 k-points) and 22 s (bands at 56 k-points) on 16 vCPUs (Intel Xeon).", "r²SCAN+rVV10 single point with band energies, 3 runs (14 atoms, 32 k-points): from 18 s (bands at 10 k-points) to 22 s (bands at 15 k-points) on 4 vCPUs (Intel Xeon), summing to 59 s.", "Together these used 79 vCPU-minutes."]}}